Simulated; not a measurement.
{"formula": "Sr2Cu(PO4)2", "space_group": "C2/m", "property": "surface energy and band edges", "of": {"face": "(0 0 1)", "termination": "O, with O at 0.18 Å and Sr at 0.48 Å beneath it as cut"}, "method": {"name": "r²SCAN on a slab, with HSE06 for the band edges that are marked so", "program": "dft", "known_error": "Magnets with a gap are untested, and on ten faces of other crystals ionisation energies were on average 0.8 eV too low in r²SCAN and 0.4 eV off in HSE06, and up to 1.7 and 1.1 too low."}, "notes": ["The slab was started in the crystal's magnetic order, and no other was tried at the face.", "The moments are sizes, for each element's outermost atoms, however deep those lie. Each is within a sphere whose radius is about 0.4 of its atom's shortest bond, so a change in that bond at the face changes the value by that alone.", "The cut breaks 13.6 Sr–O (2.53 to 2.89 Å) bonds per nm², for the two new faces together.", "The slab's atoms weren't shaken in DFT, so any distortion that orders the orbitals at the face may have been missed. In our tests with a U on six faces whose ions have a choice of orbitals, shaking lowered two surface energies, by 12 and 23%.", "The slab is bare and stoichiometric. A learned potential (PET-OMat) chose its cut and starting positions, from which r²SCAN relaxed it, with its middle held. A reconstruction may have been missed.", "The remaining notes are on the crystal's structure and ground state.", "r²SCAN can choose the wrong magnetic order, or give one to a crystal that really has none."], "caution": "The crystal's structure or ground state is in some doubt; see the notes after the results.", "structure": {"cell": {"a": 11.535, "b": 5.081, "c": 6.577, "beta": 106.52}, "sites": [["Sr", "4i", 0.3287, 0, 0.2836], ["Cu", "2a", 0, 0, 0], ["P", "4i", 0.3576, 0, 0.7914], ["O", "4i", 0.2288, 0, 0.6403], ["O", "4i", 0.451, 0, 0.6696], ["O", "8j", 0.1301, 0.2547, 0.061]], "relaxed_in": "r²SCAN", "starting_structure": "a calculated one from the Materials Project", "slab": {"atoms": 78, "thickness_A": 18.9, "surface_cell": {"a": 6.3, "b": 9.56, "gamma": 103.3}}}, "values": {"surface_energy_J_per_m2": 0.44, "ionisation_energy_eV": 6.22, "electron_affinity_eV": 4.34, "ionisation_energy_hse06_eV": 7.4, "electron_affinity_hse06_eV": 3.2, "gap_at_face_eV": 1.88, "tensile_surface_stress_averaged_over_directions_N_per_m": 0.9, "outer_atoms_move_out_from_slab_middle_A": {"O": -0.04}, "moment_within_spheres_of_topmost_atoms_μB": {"Cu": 0.68}, "their_moment_within_spheres_in_the_crystal_μB": {"Cu": 0.68}}, "ground_state": {"method": "r²SCAN", "program": "dft", "energy_above_hull_meV_per_atom": 0, "magnetic_order": "antiferromagnetic"}, "notes_on_the_results": {"notes": ["The remaining notes are on the crystal's structure and ground state.", "Without a U, the gap in r²SCAN of a compound with moments on an open d shell can be several times too narrow."]}, "run_times": {"this_property": ["The learned potential PET-OMat, first guess at the structure, which DFT may not use (26 atoms): 14 s on 4 vCPUs (AMD EPYC).", "The learned potential PET-OMat, screening and relaxations of candidate slabs, 4 runs: from 2.5 min (at most 96 atoms, 1 face) to 14 min (at most 200 atoms, 5 faces) on 16 vCPUs (AMD EPYC), summing to 28 min.", "r²SCAN relaxation in a fixed cell, 6 runs (6 k-points, spin-polarised, cell with vacuum): from 37 s (52 atoms, 6 steps) to 2.2 min (130 atoms, 4 steps) on 16 vCPUs (AMD EPYC), summing to 7.8 min.", "r²SCAN single point, 12 runs (spin-polarised): from 10 s (26 atoms, 30 k-points) to 2.3 min (78 atoms, 12 k-points, cell with vacuum) on 16 vCPUs, summing to 10 min.", "r²SCAN single point with band energies, 4 runs (spin-polarised): from 10 s (26 atoms, 24 k-points, bands at 1 k-point) to 5.9 min (130 atoms, 6 k-points, bands at 17 k-points, cell with vacuum) on 16 vCPUs (AMD EPYC), summing to 12 min.", "HSE06 single point with band energies (26 atoms, 24 k-points, bands at 5 k-points, spin-polarised): 78 s on 16 vCPUs (AMD EPYC).", "HSE06 single point, 3 runs (4 k-points, spin-polarised, cell with vacuum): from 1.8 min (52 atoms) to 3.7 min (78 atoms) on 16 vCPUs (AMD EPYC), summing to 7.8 min.", "Together these used 18 vCPU-hours.", "These runs were for 3 cuts of its faces together."]}}